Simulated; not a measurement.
{"formula": "WS2", "space_group": "P6_3/mmc", "property": "point defect", "of": {"defect": "Na on W's site"}, "method": {"name": "DD-RSH-CAM supercell at one k-point, with the atoms relaxed from where r²SCAN+rVV10 left them after a search in PBEsol, and corrected for its size, with r²SCAN+rVV10's changes of energy in a larger supercell of 114 atoms", "program": "VASP 6.6.1, with our DFT code for the band gap and the permittivities, and pydefect 0.10.1 for the correction", "known_error": "This sort of defect wasn't checked systematically, but donors' levels deeper than 0.1 eV were 0.4 eV from measured ones on average, and anion vacancies' 0.2 eV; those tests had no larger supercell and no relaxation in the hybrid. This method failed a later check on impurities of many sorts, though it would have passed without the cases in Ge. It missed 6 of 24 measured levels, and we allowed at most a fifth. With each missed one put at a band edge, it was off by 19% of the gap on average, and a guess of mid-gap by 28%. That leaves out 82 more, which it hadn't settled or hadn't been run for. Of the 17 in hosts other than Ge it missed 3, and was off by 14%, against that guess's 25%."}, "notes": ["Charges from +1 to −3 were calculated, in a supercell of 54 atoms whose images lie 9.5 Å apart. There, at one mean-value k-point, away from Γ, VASP relaxed 20 defect structures with PBEsol, and then, with r²SCAN+rVV10, the best at each charge that the defect held. A relaxation stops, often at its first step in the second functional, once it is predicted to gain under 4 meV more in the first or 8 meV in the second, and that gain is counted. One that runs out of steps may have up to 50 meV left. The size correction (after Kumagai and Oba) uses a static permittivity of 5.4 to 13.3 by axis.", "Each charge's spin was chosen at a k-point that splits degenerate levels, and in PBEsol unless another came close there, so a higher one may be the true one. Only the nearest neighbours are listed, so longer bonds may be left out.", "The remaining notes are on the crystal's structure and ground state.", "The gap in r²SCAN+rVV10 is typically 20 to 30% too narrow, by our tests."], "caution": "Some of these results are doubtful; see the notes after them.", "structure": {"cell": {"a": 3.17, "c": 12.492}, "sites": [["W", "2c", "1/3", "2/3", 0.25], ["S", "4f", "1/3", "2/3", 0.6249]], "relaxed_in": "r²SCAN+rVV10", "starting_structure": "a measured one from the Crystallography Open Database"}, "values": {"host_band_gap_eV": 1.62, "stable_charges": [0, -1, -2], "transition_levels": [{"charges": "0/-1", "above_valence_band_eV": 0.26, "below_conduction_band_eV": 1.35}, {"charges": "-1/-2", "above_valence_band_eV": 1.06, "below_conduction_band_eV": 0.56}], "capture_of_a_carrier": {"charge_before": -2, "captures": "hole", "zero_phonon_line_eV": 1.06, "relaxation_energy_eV": 0.04, "mean_phonon_energy_meV": null, "huang_rhys_factor": null, "classical_barrier_to_nonradiative_capture_eV": null, "emission_peak_if_radiative_eV": 1.02, "emission_width_at_300_K_eV": 0.11}}, "ground_state": {"method": "r²SCAN+rVV10", "program": "our DFT code", "energy_above_hull_meV_per_atom": 0, "magnetic_order": "none"}, "notes_on_the_results": {"notes": ["VASP then relaxed the perfect cell and five of the defect's structures in DD-RSH-CAM, on the same lattice but without dispersion forces. The perfect cell's atoms moved by up to 0.02 Å, which gained 0.17 eV, and the defect's structures were given the same moves beforehand. The valence-band top is the perfect cell's highest level, moved by r²SCAN's step from its k-point to the true top. The gap of 1.62 eV is DD-RSH-CAM's by our DFT code on r²SCAN's structure, plus the 0.01 eV by which relaxing widened it at the cell's k-point. These values leave out spin–orbit coupling, which narrows the ground state's gap by 0.05 eV. DD-RSH-CAM's share of exact exchange falls from 100% at short range to 9% at long range, which is the inverse of the crystal's electronic permittivity, and is half way between at 0.3 Å. Where a band edge is made of d levels whose shell isn't full, DD-RSH-CAM's gap can be far too wide: by 1 to 3 eV in the monoxides from MnO to NiO (Liu et al., 2020, J. Phys.: Condens. Matter 32, 015502). In our tests it is 0.7 eV too wide in TiO₂, whose shell is empty, and in LiCoO₂, whose cobalt has no moment, it is 6.5 eV where HSE06 gives 4.2.", "With r²SCAN+rVV10, VASP also relaxed the states that are stable or nearly so in a larger supercell, of 114 atoms whose images lie 13.8 Å apart, and corrected them likewise. That changed their energies by −0.21 eV at 0, −0.27 eV at −1, −0.31 eV at −2 and −0.35 eV at −3. DD-RSH-CAM wasn't run in that cell, and its energies at those charges are given the same changes.", "As the Fermi level rises through the gap, the defect's charge goes from 0 to −1, then −2. (0/−1) lies 0.26 eV above the valence-band top and 1.35 eV below the conduction-band bottom. (−1/−2) lies 1.06 eV above the valence-band top and 0.56 eV below the conduction-band bottom. No positive state was found to be stable in the gap (though the crossing (+1/0) lies only 0.42 eV inside the valence band).", "Counting from the valence-band top, the study from r²SCAN+rVV10's energies, in HSE06's gap of 1.6 eV, has (0/−1) at 0.26 eV; (−1/−2) at 0.97 eV; (−2/−3) at 1.53 eV. That puts (0/−1) 1.32 eV, (−1/−2) 0.61 eV and (−2/−3) 0.04 eV below HSE06's conduction-band bottom.", "At a charge of −2, with one unpaired electron and 73% of the atoms' spin on four W, it has 6 S at 2.54 Å, where W had 6 S at 2.39 Å. At a charge of −1, with two unpaired electrons and 87% of the atoms' spin on six W, it has 6 S at 2.54 Å, where W had 6 S at 2.39 Å. At a charge of 0, with one unpaired electron and 71% of the atoms' spin on four W, it has 6 S at 2.53 to 2.56 Å, where W had 6 S at 2.39 Å.", "The defect's own relaxation in DD-RSH-CAM gained 0.01 eV at +1, 0.01 eV at 0, 0.01 eV at −1, 0.00 eV at −2 and 0.00 eV at −3.", "At a charge of −2 the defect can capture a hole from the valence-band top, which frees 1.06 eV. The atoms then move, by 0.9 amu^½ Å in mass-weighted distance, and give 0.04 eV to phonons, so the emission peaks at 1.02 eV. They relax too little within the cell for the phonons' energy to be told from noise, but by a classical estimate the band is 0.11 eV wide at half its height at 300 K. As it came, that energy is 33 meV, for a Huang–Rhys factor of 1.3, which is only for information. The two states' parabolas cross 6.2 eV up, which is the classical barrier to capture without light. Any error in DD-RSH-CAM's gap passes into these energies. With so little relaxation the barrier can't be told from noise either. This hybrid's light wasn't checked against measurement.", "In r²SCAN another spin lay about as low at a charge of −1 and −3. The hybrid wasn't run with that spin, so such a charge may be more stable than it seems here.", "The functionals r²SCAN+rVV10, HSE06 and DD-RSH-CAM agree that this defect can turn negative (an acceptor level), but not on its charges: in r²SCAN+rVV10 it is stable at a charge of 0, −1, −2 and −3; in HSE06 and DD-RSH-CAM at 0, −1 and −2. A level counts here however deep it is, and needn't dope the crystal. Further charges may be stable in r²SCAN+rVV10. Of the levels that can be compared, (−1/−2) differs most: r²SCAN+rVV10, HSE06 and DD-RSH-CAM put it 61%, 65% and 65% of the way up their gaps, and differ by 4% of the gap. These results aren't independent: each hybrid starts from r²SCAN+rVV10's structures and spins and tries no other charge, and r²SCAN+rVV10 takes HSE06's band edges.", "Across a series of dopants on W's site in this crystal, r²SCAN+rVV10, HSE06 and DD-RSH-CAM agree on the trend of the levels that all three give as values. Among 7 dopants, 22 pairs of those levels have the same charges and lie at least 5% of the gap apart in some functional, and all three put 22 of these pairs in the same order. That leaves out any level that one of them doesn't settle, on which they may agree less. On whether a dopant can turn positive, negative, both or neither anywhere in the gap, they agree for 7 of the 7 whose stable charges all three give."]}, "run_times": {"this_property": ["Our DFT code, r²SCAN DFPT permittivity and Born charges with their ground state (6 atoms, 243 k-points, further k-points of its own for the field's response): 30 s on 4 vCPUs (AMD EPYC).", "Our DFT code, RPA@r²SCAN dielectric matrix at one q-point with its ground state (6 atoms, 9 k-points, 976 empty bands, 150 eV screening cutoff): 7 s on 16 vCPUs (AMD EPYC).", "Our DFT code, DD-RSH-CAM single point (6 atoms, 243 k-points): 22 s on 16 vCPUs (AMD EPYC).", "Our DFT code, DD-RSH-CAM's screened stand-in single point with band energies (6 atoms, 243 k-points, bands at 4 k-points): 52 s on 16 vCPUs (AMD EPYC).", "Our DFT code, r²SCAN single point, 2 runs (6 atoms): 5 s (98 k-points) and 5 s (432 k-points) on 4 vCPUs (AMD EPYC).", "Our DFT code, r²SCAN single point with band energies, 4 runs (6 atoms): from 4 s (98 k-points, bands at 7 k-points) to 5 s (98 k-points, bands at 21 k-points) on 4 vCPUs (AMD EPYC), summing to 18 s.", "Our DFT code, HSE06 single point with band energies (6 atoms, 243 k-points, bands at 4 k-points): 33 s on 16 vCPUs (AMD EPYC).", "Our DFT code, r²SCAN DFPT Γ-point phonons, permittivity and Born charges with their ground state (6 atoms, 243 k-points, further k-points of its own for the field's response): 18 s on 16 vCPUs (AMD EPYC).", "pydefect, finite-size charge corrections, 34 runs: 2 to 4 s each on 4 vCPUs (AMD EPYC), summing to 74 s.", "Its runs, timed or not, include those on the perfect crystal, and the semilocal search for the defect's structures."]}}